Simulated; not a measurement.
{"formula": "Cu2ZnSnS4", "space_group": "I-4", "property": "point defect", "of": {"defect": "Zn on Sn's site"}, "method": {"name": "HSE06 supercell at one k-point, with the atoms held where r²SCAN left them after a search in PBEsol, and corrected for its size", "program": "VASP 6.6.1, with our DFT code for the band gap and the permittivities, and pydefect 0.10.1 for the correction", "known_error": "This sort of defect wasn't checked systematically, but donors' levels deeper than 0.1 eV were 0.3 eV from measured ones on average, and anion vacancies' 0.5 eV."}, "notes": ["VASP then ran HSE06 on three of the defect's structures and on the perfect cell, with the atoms held. Those are the states that were stable in r²SCAN or might become so, and the hybrid hasn't tested any other charge. The valence-band top is the perfect cell's highest level, moved by r²SCAN's step from its k-point to the true top, and the gap of 1.3 eV is HSE06's by our DFT code. These values leave out spin–orbit coupling, which hardly changes the ground state's gap.", "Only the nearest neighbours are listed, so longer bonds may be left out.", "The remaining notes are on the crystal's structure and ground state.", "r²SCAN puts Cu's and Ag's filled d levels too high, so such a compound's gap is typically 0.6 to 1.1 eV too narrow, and can close."], "caution": "Some of these results are doubtful; see the notes after them.", "values": {"host_band_gap_eV": 1.31, "stable_charges": [0, -1, -2], "transition_levels": [{"charges": "0/-1", "above_valence_band_eV": null, "below_conduction_band_eV": null}, {"charges": "-1/-2", "above_valence_band_eV": null, "below_conduction_band_eV": null}]}, "structure": {"cell": {"a": 5.414, "c": 10.823}, "sites": [["Cu", "2a", 0, 0, 0], ["Cu", "2c", 0, 0.5, 0.25], ["Zn", "2b", 0, 0, 0.5], ["Sn", "2d", 0, 0.5, 0.75], ["S", "8g", 0.2422, 0.2642, 0.3791]], "relaxed_in": "r²SCAN", "starting_structure": "a measured one from the Crystallography Open Database"}, "ground_state": {"method": "r²SCAN", "program": "our DFT code", "energy_above_hull_meV_per_atom": 2, "magnetic_order": "none"}, "notes_on_the_results": {"notes": ["Charges from +2 to −2 were calculated, in a supercell of 48 atoms whose images lie 10.1 Å apart. There, at one mean-value k-point, away from Γ, VASP relaxed twelve defect structures with PBEsol, and then, with r²SCAN, the best at each charge that the defect held. A relaxation stops, often at its first step in the second functional, once it is predicted to gain under 4 meV more in the first or 8 meV in the second, and that gain is counted. One that runs out of steps may have up to 50 meV left. The size correction (after Kumagai and Oba) uses a static permittivity of 10.8 to 11.3 by axis, from our DFT code's perturbation theory with r²SCAN. That functional gives this crystal a direct gap of only 0.48 eV, so the permittivity is a rough one, from a coarse k-mesh that avoids the points of high symmetry.", "A carrier is widely spread in the hybrid. In so small a cell its exchange with itself and the size correction then make its level too deep, so that isn't settled. In our tests such acceptors came out 0.15 to 0.35 eV deeper than measured.", "As the Fermi level rises through the gap, the defect's charge goes from 0 to −1, then −2. (0/−1) isn't settled, and came out 0.22 eV above the valence-band top and 1.09 eV below the conduction-band bottom. (−1/−2) isn't settled, and came out 0.65 eV above the valence-band top and 0.66 eV below the conduction-band bottom. No positive state was found to be stable in the gap.", "Counting from the valence-band top, the study from r²SCAN's energies, in the same gap, has (0/−1) at 0.06 eV; (−1/−2) at 0.43 eV.", "At a charge of −2, it has 4 S at 2.34 Å, where Sn had 4 S at 2.44 Å. At a charge of −1, with one unpaired electron, it has 4 S at 2.34 Å, where Sn had 4 S at 2.44 Å. At a charge of 0, it has 4 S at 2.33 to 2.36 Å, where Sn had 4 S at 2.44 Å.", "At a charge of 0 and −1 a carrier has a wide orbital, which in so small a cell gains up to 0.14 eV too much by exchange with itself, so it may be bound that much less."]}, "run_times": {"this_property": ["Our DFT code, HSE06 single point with band energies (8 atoms, 5×5×5 k-mesh, bands at 1 k-point): 61 s on 16 vCPUs (AMD EPYC).", "Our DFT code, r²SCAN single point with band energies (8 atoms, 128 k-points, bands at 4 k-points): 10 s on 4 vCPUs (AMD EPYC).", "Our DFT code, r²SCAN DFPT permittivity and Born charges with their ground state (8 atoms, 4×4×4 k-mesh): 4.4 min on 4 vCPUs (AMD EPYC).", "Our DFT code, r²SCAN DFPT Γ-point phonons with their ground state (8 atoms, 4×4×4 k-mesh): 4.3 min on 16 vCPUs (AMD EPYC).", "pydefect, finite-size charge corrections, 12 runs: 2 to 4 s each on 4 vCPUs, summing to 34 s.", "Its runs, timed or not, include those on the perfect crystal, and the semilocal search for the defect's structures."]}}